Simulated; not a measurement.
{"material": "amorphous SiO₂/largely crystalline HfO₂ with an oxide layer of 75% Ge and 25% Y", "family": "dipole layers between amorphous silica and largely crystalline hafnia", "design": {"dopant": "Ge", "codopant": "Y", "share": 25}, "added_cations_1e14_per_cm2": {"Ge": 5.44, "Y": 1.81}, "method": "Learned potentials made this structure. NEP89 quenched the two films, and PET-MAD relaxed them, and then, with every mass set to 25 u, melted the middle of the stack at 5000 K, held it at 3200 K for 4.5 ps, cooled it to 1400 K in 9 ps and then to 100 K, and relaxed it. r²SCAN at 500 eV (PAW, Γ point, dipole correction) then relaxed it for up to 12 steps, towards 0.12 eV/Å. Atoms tagged 0 stayed where the potentials put them, and those tagged 2 moved as one body. The undoped stacks' and crystalline oxides' values were calculated beforehand in the DFT code, with the same PAW files. A threshold shift is the vacuum step of a blank, which is the same stack with a layer of HfO₂, less this stack's.", "check_against_measurements": "This method missed its check: for six elements, differences between mean shifts were 0.32 V off, where 0.25 was allowed and predicting no change gives 0.44. That supports a large change's direction, and not its size. The other quantities are unchecked. No measured shift was compared for Ge. Measured with Y alone, in other stacks: −0.14 V for 0.1 nm of its oxide, and −0.22 V for 0.7 nm (Zheng et al., IEEE Transactions on Electron Devices, 2022).", "limits": "There is no silicon channel, gate metal or fixed charge, and the layer was put at the interface by hand. The potentials have no explicit long-range electrostatics. PET-MAD's energies favour large dipoles more than r²SCAN's do, so it probably exaggerates differences between layers. The slab's free faces can set its gap. The melt's height is fixed by an assumed volume for each oxide, which the added thickness mostly repeats.", "note": "This is one small glass. Its step scatters from glass to glass by 0.6 to 1.2 V, depending on the layer, so only the mean of many is a prediction. A state's shares are as the DFT code divides it among the atoms, and another division would give other shares.", "zero_of_the_shifts": "The blank only adds HfO₂ to HfO₂, which should shift nothing, yet its vacuum step lies 0.26 ± 0.05 V from that of the stack with no layer, for an unknown cause. So the zero of these shifts is unsure by about that much, and those from the blank were mostly more negative than the measured ones. This layer's mean shift is negative from the blank and positive from the stack with no layer, so the calculation doesn't show which way it moves a threshold.", "threshold_shift_of_all_cells_V": {"mean": -0.084, "standard_error": 0.071, "cells": 126, "mean_from_the_stack_with_no_layer": 0.177}, "r2SCAN": {"vacuum_step_hafnia_less_silica_eV": -0.573, "slab_gap_eV": 3.547, "highest_filled_state_shares": {"Si": 0.0, "O": 0.96, "Hf": 0.04, "Y": 0.0, "Ge": 0.0}, "lowest_empty_state_shares": {"Si": 0.02, "O": 0.58, "Hf": 0.16, "Y": 0.01, "Ge": 0.23}, "threshold_shift_V": -1.28, "largest_force_left_eV_per_angstrom": 0.1, "dopants": {"Ge": {"effective_coordination_number": 4.21, "oxygen_bond_angstrom": 1.78, "share_of_its_oxygens_on_Si": 0.23, "share_of_its_oxygens_on_Hf": 0.73}, "Y": {"effective_coordination_number": 4.37, "oxygen_bond_angstrom": 2.188, "share_of_its_oxygens_on_Si": 0.38, "share_of_its_oxygens_on_Hf": 0.62}}, "Si_O_Si_bridges": 43, "oxygens_on_one_Si": 10, "O_O_bonds": 0}, "structure_from_the_learned_potentials": {"cell_angstrom": [10.5, 10.5, 29.0], "elements": "Si Si Si O O O O O Si O O O O O O O O O Si O Si O O O Si O O O O O Si O Si O O Si Si O Si Si Si O O O Si O O O Si O O Si O Si Si O O O O O O O O Si O O O Si Si O Si Si Hf O O Hf Hf O Hf O O O O O O Hf O Hf O Hf Hf O O Hf Hf O O O O Hf O O Hf O O O O Hf Hf Hf O Hf O O O O O Hf O O O O O Hf O Hf Hf O Hf O O O Hf O Hf O O O O O Hf O O O Y O O Ge O O O O O O O Y O O O Ge O Ge O Ge Ge Ge O", "tags": "10100011001001011011010010101011010110001111011001101101000110010101100012212221222112122222121212221112112111221111212111212122111122222121112111111111111111111111111", "positions_angstrom": [[5.171, 9.456, 10.507], [5.356, 6.507, 5.785], [5.522, 1.607, 9.098], [4.18, 5.397, 5.624], [1.628, 4.806, 5.552], [1.114, 8.47, 7.719], [3.969, 0.331, 14.652], [4.346, 5.062, 9.94], [8.049, 5.33, 5.996], [6.78, 2.412, 8.449], [7.757, 0.829, 11.822], [6.089, 2.103, 5.932], [2.906, 4.525, 7.848], [5.194, 4.043, 12.252], [0.042, 10.028, 5.92], [8.663, 5.82, 12.28], [5.991, 5.417, 14.259], [6.75, 5.894, 5.191], [3.101, 5.579, 9.036], [0.326, 4.502, 11.861], [1.043, 8.726, 6.126], [5.502, 8.084, 9.688], [2.514, 9.02, 5.567], [9.442, 9.755, 8.253], [0.61, 1.704, 9.387], [4.476, 9.098, 7.471], [3.549, 9.5, 10.517], [7.927, 3.803, 6.505], [0.963, 0.427, 15.429], [8.487, 1.21, 6.702], [9.144, 4.691, 11.307], [1.937, 0.944, 9.892], [0.017, 8.71, 8.876], [1.092, 6.33, 14.059], [3.513, 2.834, 5.911], [3.543, 1.905, 14.811], [9.098, 1.681, 11.67], [0.571, 7.324, 5.466], [4.574, 1.642, 6.284], [4.758, 7.742, 8.305], [4.315, 3.801, 10.963], [1.997, 10.408, 12.349], [5.877, 0.168, 9.701], [5.794, 9.501, 11.988], [0.358, 5.767, 5.905], [8.582, 3.212, 11.549], [0.849, 9.103, 10.255], [5.62, 6.753, 7.367], [9.351, 6.058, 8.431], [0.848, 3.281, 9.554], [9.107, 5.016, 9.691], [4.083, 9.208, 5.89], [2.732, 3.633, 11.418], [1.43, 4.237, 10.684], [9.804, 0.37, 7.124], [9.672, 7.407, 9.26], [4.896, 7.964, 5.165], [0.142, 5.61, 7.526], [4.504, 1.344, 7.889], [9.836, 1.274, 10.278], [7.268, 10.209, 14.042], [0.369, 1.413, 7.828], [4.37, 0.25, 5.466], [4.877, 4.399, 13.807], [9.456, 5.36, 5.17], [1.791, 5.644, 9.994], [3.315, 7.041, 8.471], [2.076, 10.096, 10.776], [7.319, 9.893, 12.45], [8.207, 6.273, 7.317], [3.06, 4.377, 6.224], [7.349, 2.369, 6.913], [4.724, 3.43, 20.09], [9.87, 5.142, 23.778], [6.374, 7.949, 23.834], [8.197, 5.708, 19.245], [1.124, 9.1, 23.403], [9.872, 10.392, 23.78], [8.121, 3.85, 23.407], [8.316, 9.872, 16.446], [1.122, 7.631, 22.012], [1.12, 5.106, 21.82], [2.871, 5.143, 23.774], [10.186, 1.551, 12.88], [5.22, 4.872, 16.76], [2.872, 1.267, 22.304], [2.228, 2.18, 13.833], [8.124, 9.1, 23.407], [6.369, 2.7, 23.835], [6.371, 1.264, 22.309], [1.122, 3.851, 23.402], [8.12, 2.379, 22.021], [9.454, 4.048, 19.523], [2.873, 6.517, 22.304], [1.752, 0.955, 17.345], [4.63, 10.356, 21.822], [2.594, 0.325, 19.079], [2.873, 7.953, 23.83], [4.627, 5.107, 21.822], [4.622, 3.85, 23.404], [2.842, 2.852, 20.271], [1.597, 4.961, 18.81], [0.727, 6.688, 18.517], [8.123, 7.63, 22.018], [9.612, 5.725, 17.486], [8.757, 2.147, 17.568], [8.121, 5.103, 21.824], [6.316, 3.19, 17.022], [10.177, 9.046, 15.686], [8.15, 2.346, 19.742], [4.625, 7.631, 22.016], [9.87, 1.264, 22.307], [3.064, 8.023, 14.674], [7.886, 0.361, 19.161], [9.826, 6.73, 19.964], [4.577, 2.876, 18.174], [8.121, 10.354, 21.824], [1.376, 4.301, 13.996], [6.371, 5.141, 23.781], [0.894, 7.654, 16.556], [4.736, 8.543, 18.859], [9.012, 7.625, 14.897], [1.12, 10.356, 21.82], [3.308, 4.443, 17.423], [9.875, 7.952, 23.83], [0.882, 3.308, 19.993], [4.626, 9.1, 23.405], [1.12, 2.379, 22.013], [5.277, 6.696, 18.42], [2.013, 8.003, 19.272], [7.018, 3.926, 18.807], [10.052, 1.728, 20.24], [6.373, 6.514, 22.308], [4.623, 2.381, 22.015], [9.871, 6.515, 22.306], [6.372, 10.39, 23.783], [2.873, 10.393, 23.773], [6.451, 6.407, 20.096], [2.87, 2.703, 23.828], [3.325, 6.558, 17.018], [9.857, 3.807, 16.848], [7.139, 6.675, 17.671], [9.872, 2.702, 23.832], [6.248, 2.054, 20.329], [7.469, 6.146, 15.55], [6.281, 1.249, 16.395], [10.378, 3.522, 15.005], [8.91, 0.38, 17.83], [1.751, 4.909, 16.039], [0.103, 9.427, 13.789], [7.922, 4.1, 16.143], [5.602, 8.92, 15.874], [0.015, 10.202, 17.628], [2.984, 2.261, 16.308], [4.808, 2.471, 10.238], [9.846, 7.545, 12.808], [3.338, 4.861, 13.988], [0.873, 2.64, 17.968], [4.153, 5.219, 19.187], [3.15, 9.203, 18.769], [8.349, 8.774, 12.044], [6.728, 10.282, 15.655], [3.006, 9.672, 16.959], [3.909, 9.283, 15.497], [0.967, 0.586, 13.617], [2.154, 6.715, 15.561], [4.845, 2.885, 14.579]]}, "structure_after_r2SCAN": {"cell_angstrom": [10.5, 10.5, 29.0], "elements": "Si Si Si O O O O O Si O O O O O O O O O Si O Si O O O Si O O O O O Si O Si O O Si Si O Si Si Si O O O Si O O O Si O O Si O Si Si O O O O O O O O Si O O O Si Si O Si Si Hf O O Hf Hf O Hf O O O O O O Hf O Hf O Hf Hf O O Hf Hf O O O O Hf O O Hf O O O O Hf Hf Hf O Hf O O O O O Hf O O O O O Hf O Hf Hf O Hf O O O Hf O Hf O O O O O Hf O O O Y O O Ge O O O O O O O Y O O O Ge O Ge O Ge Ge Ge O", "tags": "10100011001001011011010010101011010110001111011001101101000110010101100012212221222112122222121212221112112111221111212111212122111122222121112111111111111111111111111", "positions_angstrom": [[5.03, 9.487, 10.51], [5.356, 6.507, 5.785], [5.525, 1.6, 9.101], [4.18, 5.397, 5.624], [1.628, 4.806, 5.552], [1.114, 8.47, 7.719], [3.55, 0.486, 14.69], [4.329, 5.056, 9.966], [8.049, 5.33, 5.996], [6.78, 2.412, 8.449], [7.534, 0.918, 11.732], [6.089, 2.103, 5.932], [2.906, 4.525, 7.848], [4.998, 4.008, 12.349], [0.042, 10.028, 5.92], [8.564, 5.844, 12.214], [5.508, 5.591, 14.341], [6.75, 5.894, 5.191], [3.094, 5.577, 9.049], [0.235, 4.506, 11.816], [1.043, 8.726, 6.126], [5.405, 8.099, 9.732], [2.514, 9.02, 5.567], [9.442, 9.755, 8.253], [0.499, 1.738, 9.395], [4.476, 9.098, 7.471], [3.415, 9.562, 10.526], [7.927, 3.803, 6.505], [0.558, 0.546, 15.448], [8.487, 1.21, 6.702], [9.062, 4.716, 11.257], [1.814, 1.006, 9.954], [0.017, 8.71, 8.876], [0.681, 6.478, 14.105], [3.513, 2.834, 5.911], [3.101, 2.049, 14.874], [8.9, 1.729, 11.6], [0.571, 7.324, 5.466], [4.574, 1.642, 6.284], [4.758, 7.742, 8.305], [4.259, 3.767, 10.963], [1.782, 10.471, 12.396], [5.813, 0.134, 9.676], [5.547, 9.611, 12.025], [0.358, 5.767, 5.905], [8.433, 3.268, 11.468], [0.774, 9.136, 10.269], [5.62, 6.753, 7.367], [9.351, 6.058, 8.431], [0.689, 3.323, 9.526], [9.045, 5.022, 9.648], [4.083, 9.208, 5.89], [2.666, 3.501, 11.247], [1.368, 4.222, 10.653], [9.804, 0.37, 7.124], [9.677, 7.403, 9.256], [4.896, 7.964, 5.165], [0.142, 5.61, 7.526], [4.504, 1.344, 7.889], [9.694, 1.301, 10.241], [6.967, 10.509, 14.033], [0.369, 1.413, 7.828], [4.37, 0.25, 5.466], [4.47, 4.527, 13.802], [9.456, 5.36, 5.17], [1.769, 5.633, 9.992], [3.315, 7.041, 8.471], [1.952, 10.156, 10.832], [7.056, 10.05, 12.471], [8.207, 6.273, 7.317], [3.06, 4.377, 6.224], [7.349, 2.369, 6.913], [4.189, 3.484, 20.109], [9.305, 5.094, 23.751], [5.808, 7.901, 23.807], [7.627, 5.783, 19.206], [0.558, 9.052, 23.376], [9.307, 10.344, 23.752], [7.555, 3.802, 23.38], [7.855, 9.983, 16.441], [0.557, 7.582, 21.985], [0.555, 5.058, 21.793], [2.305, 5.094, 23.747], [9.916, 1.609, 12.86], [4.581, 5.05, 16.833], [2.307, 1.219, 22.277], [1.837, 2.298, 13.837], [7.558, 9.051, 23.38], [5.803, 2.652, 23.808], [5.806, 1.215, 22.282], [0.556, 3.802, 23.375], [7.554, 2.331, 21.994], [8.905, 4.11, 19.41], [2.307, 6.468, 22.277], [1.27, 1.068, 17.387], [4.065, 10.308, 21.794], [2.105, 0.427, 19.123], [2.307, 7.904, 23.802], [4.062, 5.059, 21.795], [4.057, 3.802, 23.378], [2.277, 2.983, 20.221], [1.01, 5.096, 18.825], [0.181, 6.83, 18.525], [7.557, 7.581, 21.991], [9.094, 5.849, 17.417], [8.286, 2.176, 17.556], [7.556, 5.055, 21.797], [5.688, 3.356, 16.938], [9.74, 9.215, 15.671], [7.586, 2.416, 19.71], [4.059, 7.583, 21.989], [9.304, 1.216, 22.28], [2.697, 8.112, 14.752], [7.358, 0.423, 19.162], [9.265, 6.769, 19.946], [4.036, 2.974, 18.178], [7.556, 10.306, 21.798], [0.968, 4.453, 14.007], [5.806, 5.092, 23.754], [0.394, 7.796, 16.553], [4.207, 8.604, 18.899], [8.59, 7.788, 14.868], [0.555, 10.308, 21.793], [2.704, 4.511, 17.554], [9.31, 7.904, 23.803], [0.317, 3.394, 20.013], [4.06, 9.052, 23.378], [0.554, 2.331, 21.986], [4.699, 6.742, 18.411], [1.43, 8.164, 19.297], [6.47, 3.982, 18.743], [9.492, 1.804, 20.218], [5.808, 6.466, 22.281], [4.057, 2.333, 21.988], [9.306, 6.467, 22.279], [5.807, 10.342, 23.756], [2.308, 10.345, 23.746], [5.895, 6.396, 20.088], [2.304, 2.654, 23.801], [2.725, 6.733, 17.213], [9.273, 3.885, 16.898], [6.592, 6.762, 17.666], [9.307, 2.654, 23.805], [5.703, 2.107, 20.315], [7.08, 6.31, 15.58], [5.798, 1.388, 16.381], [9.98, 3.72, 15.098], [8.43, 0.437, 17.864], [1.523, 5.047, 15.94], [-0.173, 9.512, 13.797], [7.378, 4.204, 16.148], [5.206, 9.082, 15.795], [-0.453, 10.298, 17.634], [2.479, 2.37, 16.338], [4.88, 2.475, 10.268], [9.545, 7.648, 12.844], [2.91, 4.916, 13.684], [0.408, 2.773, 17.973], [3.591, 5.298, 19.263], [2.641, 9.295, 18.799], [8.058, 8.894, 12.108], [6.312, 10.458, 15.616], [2.568, 9.803, 16.988], [3.492, 9.434, 15.535], [0.687, 0.659, 13.623], [1.714, 6.883, 15.645], [4.384, 3.093, 14.744]]}, "run_times": ["melt and quench of 2 cells with the learned potential PET-MAD, 64 runs (167 atoms): 2,322 to 6,673 s each on 4 vCPUs (AMD EPYC, Intel Xeon).", "r²SCAN relaxation, 127 runs (167 atoms): 107 to 737 s each on 16 vCPUs (AMD EPYC, Intel Xeon).", "HSE06 single point, 4 runs (167 atoms): 471 to 529 s each on 16 vCPUs (AMD EPYC)."]}